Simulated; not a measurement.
{"material": "amorphous SiO₂/largely crystalline HfO₂ with an oxide layer of 75% W and 25% Lu", "family": "dipole layers between amorphous silica and largely crystalline hafnia", "design": {"dopant": "Lu", "codopant": "W", "share": 75}, "added_cations_1e14_per_cm2": {"Lu": 1.81, "W": 5.44}, "method": "Learned potentials made this structure. NEP89 quenched the two films, and PET-MAD relaxed them, and then, with every mass set to 25 u, melted the middle of the stack at 5000 K, held it at 3200 K for 4.5 ps, cooled it to 1400 K in 9 ps and then to 100 K, and relaxed it. r²SCAN at 500 eV (PAW, Γ point, dipole correction) then relaxed it for up to 12 steps, towards 0.12 eV/Å. Atoms tagged 0 stayed where the potentials put them, and those tagged 2 moved as one body. The undoped stacks' and crystalline oxides' values were calculated beforehand in the DFT code, with the same PAW files. A threshold shift is the vacuum step of a blank, which is the same stack with a layer of HfO₂, less this stack's.", "check_against_measurements": "This method missed its check: for six elements, differences between mean shifts were 0.32 V off, where 0.25 was allowed and predicting no change gives 0.44. That supports a large change's direction, and not its size. The other quantities are unchecked. No measured shift was compared for Lu. No measured shift was compared for W.", "limits": "There is no silicon channel, gate metal or fixed charge, and the layer was put at the interface by hand. The potentials have no explicit long-range electrostatics. PET-MAD's energies favour large dipoles more than r²SCAN's do, so it probably exaggerates differences between layers. The slab's free faces can set its gap. The melt's height is fixed by an assumed volume for each oxide, which the added thickness mostly repeats.", "note": "This is one small glass. Its step scatters from glass to glass by 0.6 to 1.2 V, depending on the layer, so only the mean of many is a prediction. A state's shares are as the DFT code divides it among the atoms, and another division would give other shares.", "zero_of_the_shifts": "The blank only adds HfO₂ to HfO₂, which should shift nothing, yet its vacuum step lies 0.26 ± 0.05 V from that of the stack with no layer, for an unknown cause. So the zero of these shifts is unsure by about that much, and those from the blank were mostly more negative than the measured ones. This layer's mean shift is negative from the blank and positive from the stack with no layer, so the calculation doesn't show which way it moves a threshold.", "threshold_shift_of_all_cells_V": {"mean": -0.038, "standard_error": 0.074, "cells": 126, "mean_from_the_stack_with_no_layer": 0.243}, "r2SCAN": {"vacuum_step_hafnia_less_silica_eV": -0.12, "slab_gap_eV": 2.094, "highest_filled_state_shares": {"O": 0.96, "Si": 0.0, "Hf": 0.04, "W": 0.0, "Lu": 0.0}, "lowest_empty_state_shares": {"O": 0.38, "Si": 0.01, "Hf": 0.04, "W": 0.56, "Lu": 0.01}, "threshold_shift_V": -1.54, "largest_force_left_eV_per_angstrom": 0.112, "dopants": {"Lu": {"effective_coordination_number": 5.06, "oxygen_bond_angstrom": 2.195, "share_of_its_oxygens_on_Si": 0.36, "share_of_its_oxygens_on_Hf": 0.45}, "W": {"effective_coordination_number": 4.58, "oxygen_bond_angstrom": 1.84, "share_of_its_oxygens_on_Si": 0.23, "share_of_its_oxygens_on_Hf": 0.38}}, "Si_O_Si_bridges": 42, "oxygens_on_one_Si": 12, "O_O_bonds": 0}, "structure_from_the_learned_potentials": {"cell_angstrom": [10.5, 10.5, 30.0], "elements": "O O O O O O Si O O O O Si O Si O O O O O O Si Si O O O Si O O Si Si O O Si O O O Si Si O O O Si O Si O Si O O O O O Si Si Si O O Si Si O Si O Si O Si O O O Si O O O Si O Hf Hf O O Hf O Hf Hf O O Hf O O Hf O O O O O Hf Hf Hf O O O O O O Hf O Hf O O O Hf O Hf O Hf Hf Hf O O Hf O O O O O O Hf O O O O O O O O Hf O O O Hf Hf O O Hf Hf O O W O O W O O O Lu O W O O O O W O O O Lu O O O W W O O O O O", "tags": "01110010100100101010101110010100001011001011010001100111001001001101110112221122112222222111111122212222122211122111112121111222112112212122211111111111111111111111111111111", "positions_angstrom": [[5.513, 0.102, 5.363], [9.498, 0.604, 9.544], [1.718, 2.511, 10.946], [6.219, 7.224, 10.145], [1.048, 9.253, 6.126], [4.401, 6.578, 8.251], [4.336, 3.474, 9.505], [0.268, 1.223, 5.322], [5.662, 0.808, 12.734], [9.171, 1.807, 7.308], [7.974, 6.078, 5.193], [5.546, 9.782, 13.339], [6.774, 4.021, 6.172], [9.333, 6.546, 7.935], [0.356, 6.968, 19.976], [2.059, 8.61, 8.44], [8.227, 9.009, 10.714], [5.366, 3.629, 8.253], [9.621, 6.562, 9.539], [2.837, 3.448, 8.813], [5.028, 7.727, 9.194], [8.251, 4.642, 5.972], [4.319, 4.664, 10.654], [4.885, 1.594, 17.0], [4.916, 3.209, 12.723], [6.03, 10.327, 8.377], [4.247, 4.987, 6.209], [6.708, 0.314, 9.78], [10.263, 1.562, 8.46], [2.323, 8.771, 9.992], [8.074, 7.434, 7.38], [4.642, 2.486, 5.954], [9.298, 1.867, 5.688], [9.106, 3.44, 5.25], [8.372, 0.936, 11.824], [2.879, 0.58, 5.862], [4.564, 1.783, 11.998], [0.378, 6.396, 10.564], [4.71, 0.629, 7.836], [7.489, 8.835, 5.267], [3.17, 1.059, 12.341], [4.408, 0.924, 6.246], [1.369, 7.665, 10.679], [1.769, 0.982, 11.54], [7.22, 0.104, 7.323], [4.195, 4.641, 12.294], [5.75, 8.758, 8.14], [9.016, 5.047, 7.361], [2.831, 7.26, 6.306], [0.427, 0.798, 12.382], [1.949, 10.256, 10.492], [1.318, 0.357, 6.242], [1.547, 7.996, 7.032], [1.492, 3.538, 9.717], [7.93, 6.76, 11.995], [1.226, 5.047, 10.22], [7.268, 7.373, 5.947], [4.265, 6.544, 6.629], [1.452, 8.433, 14.575], [5.257, 3.793, 6.641], [1.049, 0.831, 7.779], [3.469, 1.566, 16.215], [5.643, 7.14, 5.987], [7.098, 10.354, 5.711], [4.643, 2.118, 10.4], [3.915, 8.446, 10.158], [0.276, 7.023, 7.315], [8.219, 0.108, 10.424], [5.109, 5.743, 13.049], [0.173, 3.02, 8.979], [8.124, 0.929, 5.05], [7.128, 7.924, 11.281], [3.487, 7.453, 20.061], [0.465, 1.835, 24.52], [0.466, 7.09, 24.518], [5.718, 2.988, 24.941], [2.329, 2.478, 17.055], [0.72, 4.496, 13.184], [9.219, 8.24, 24.943], [9.216, 9.675, 23.414], [0.338, 5.322, 20.898], [9.282, 9.954, 21.138], [2.21, 8.238, 24.944], [7.465, 7.091, 24.523], [7.465, 0.586, 22.933], [3.965, 0.586, 22.931], [2.216, 4.424, 23.421], [5.716, 8.239, 24.95], [9.216, 5.797, 24.892], [3.997, 3.315, 19.516], [8.65, 1.936, 20.082], [0.161, 4.266, 19.082], [5.216, 1.741, 19.068], [1.819, 7.383, 18.671], [7.482, 0.32, 20.828], [7.541, 1.167, 16.098], [7.469, 3.312, 23.127], [3.966, 5.837, 22.936], [0.469, 5.828, 22.938], [9.657, 3.516, 16.762], [0.467, 3.303, 23.129], [3.965, 7.088, 24.522], [5.713, 0.548, 24.888], [2.214, 9.673, 23.413], [2.675, 4.721, 12.842], [0.466, 8.552, 23.12], [2.218, 5.795, 24.893], [5.717, 4.428, 23.417], [5.531, 5.805, 19.042], [3.957, 9.326, 20.663], [7.213, 6.597, 14.452], [5.715, 9.676, 23.419], [9.219, 4.426, 23.42], [7.416, 3.634, 20.472], [7.222, 7.986, 18.895], [5.751, 4.576, 21.252], [0.603, 0.052, 20.319], [5.833, 9.614, 21.282], [2.214, 2.985, 24.949], [6.866, 3.098, 18.514], [3.966, 3.311, 23.132], [6.199, 1.974, 20.849], [2.196, 4.557, 21.209], [2.084, 3.328, 18.95], [6.917, 0.369, 18.84], [9.214, 0.545, 24.887], [3.966, 8.559, 23.134], [0.465, 0.579, 22.935], [10.224, 5.521, 14.503], [2.159, 9.788, 21.347], [7.464, 5.838, 22.939], [9.118, 4.433, 21.337], [4.025, 5.359, 20.444], [9.216, 2.987, 24.946], [5.714, 5.797, 24.891], [4.034, 0.181, 19.313], [7.466, 1.842, 24.516], [9.059, 6.868, 13.59], [7.465, 8.56, 23.132], [2.214, 0.543, 24.885], [3.965, 1.838, 24.517], [8.236, 1.618, 18.043], [4.072, 9.521, 13.933], [2.62, 5.394, 18.84], [9.667, 5.09, 17.62], [5.877, 6.904, 16.626], [10.444, 6.178, 12.112], [2.933, 8.801, 15.314], [0.508, 6.212, 17.307], [3.995, 7.19, 14.918], [3.896, 2.11, 14.794], [5.98, 2.386, 14.985], [2.83, 8.151, 16.983], [5.544, 6.165, 14.874], [1.352, 1.834, 19.943], [6.485, 9.79, 14.67], [9.678, 0.632, 14.691], [8.629, 9.182, 16.688], [9.442, 1.952, 13.037], [8.896, 8.788, 14.005], [5.58, 4.481, 15.428], [1.226, 9.275, 18.964], [0.508, 1.631, 16.116], [6.096, 8.716, 12.285], [10.071, 0.97, 17.798], [8.341, 6.093, 16.8], [8.269, 10.028, 15.269], [6.9, 6.504, 18.141], [2.566, 0.172, 15.955], [9.824, 3.415, 12.054], [8.248, 5.278, 19.02], [0.374, 2.774, 14.206], [7.957, 2.516, 13.852]]}, "structure_after_r2SCAN": {"cell_angstrom": [10.5, 10.5, 30.0], "elements": "O O O O O O Si O O O O Si O Si O O O O O O Si Si O O O Si O O Si Si O O Si O O O Si Si O O O Si O Si O Si O O O O O Si Si Si O O Si Si O Si O Si O Si O O O Si O O O Si O Hf Hf O O Hf O Hf Hf O O Hf O O Hf O O O O O Hf Hf Hf O O O O O O Hf O Hf O O O Hf O Hf O Hf Hf Hf O O Hf O O O O O O Hf O O O O O O O O Hf O O O Hf Hf O O Hf Hf O O W O O W O O O Lu O W O O O O W O O O Lu O O O W W O O O O O", "tags": "01110010100100101010101110010100001011001011010001100111001001001101110112221122112222222111111122212222122211122111112121111222112112212122211111111111111111111111111111111", "positions_angstrom": [[5.513, 0.102, 5.363], [9.492, 0.6, 9.538], [1.684, 2.511, 10.957], [6.242, 7.232, 10.172], [1.048, 9.253, 6.126], [4.401, 6.578, 8.251], [4.342, 3.417, 9.518], [0.268, 1.223, 5.322], [5.539, 0.481, 12.463], [9.171, 1.807, 7.308], [7.974, 6.078, 5.193], [5.633, 9.658, 13.397], [6.774, 4.021, 6.172], [9.333, 6.546, 7.935], [0.732, 6.342, 20.241], [2.059, 8.61, 8.44], [8.219, 9.005, 10.76], [5.366, 3.629, 8.253], [9.637, 6.556, 9.534], [2.837, 3.448, 8.813], [5.054, 7.716, 9.207], [8.251, 4.642, 5.972], [4.422, 4.561, 10.706], [5.19, 1.12, 17.228], [4.91, 2.987, 12.739], [6.03, 10.327, 8.377], [4.247, 4.987, 6.209], [6.723, 0.311, 9.766], [10.263, 1.562, 8.46], [2.339, 8.766, 9.989], [8.074, 7.434, 7.38], [4.642, 2.486, 5.954], [9.298, 1.867, 5.688], [9.106, 3.44, 5.25], [8.36, 0.947, 11.825], [2.879, 0.58, 5.862], [4.516, 1.62, 11.968], [0.407, 6.383, 10.546], [4.71, 0.629, 7.836], [7.489, 8.835, 5.267], [3.075, 1.039, 12.42], [4.408, 0.924, 6.246], [1.362, 7.682, 10.681], [1.748, 0.959, 11.519], [7.22, 0.104, 7.323], [4.319, 4.472, 12.358], [5.75, 8.758, 8.14], [9.016, 5.047, 7.361], [2.831, 7.26, 6.306], [0.378, 0.682, 12.281], [2.007, 10.272, 10.447], [1.318, 0.357, 6.242], [1.547, 7.996, 7.032], [1.496, 3.53, 9.707], [8.041, 6.677, 11.974], [1.27, 5.057, 10.158], [7.268, 7.373, 5.947], [4.265, 6.544, 6.629], [1.713, 8.063, 14.812], [5.257, 3.793, 6.641], [1.049, 0.831, 7.779], [3.77, 1.11, 16.443], [5.643, 7.14, 5.987], [7.098, 10.354, 5.711], [4.545, 2.013, 10.368], [3.924, 8.421, 10.163], [0.276, 7.023, 7.315], [8.218, 0.098, 10.439], [5.298, 5.46, 13.187], [0.175, 3.021, 8.969], [8.124, 0.929, 5.05], [7.189, 7.852, 11.336], [3.914, 6.838, 20.299], [0.892, 1.067, 24.735], [0.893, 6.322, 24.733], [6.145, 2.22, 25.157], [2.649, 2.047, 17.239], [0.832, 4.413, 13.137], [9.646, 7.472, 25.158], [9.643, 8.907, 23.629], [0.752, 4.669, 21.108], [9.67, 9.242, 21.389], [2.637, 7.47, 25.159], [7.892, 6.323, 24.738], [7.892, -0.182, 23.149], [4.392, -0.182, 23.147], [2.642, 3.656, 23.636], [6.143, 7.471, 25.166], [9.643, 5.029, 25.107], [4.366, 2.672, 19.712], [9.101, 1.213, 20.296], [0.508, 3.696, 19.212], [5.609, 1.117, 19.297], [2.201, 6.86, 18.968], [7.879, -0.388, 21.046], [7.855, 0.94, 16.338], [7.896, 2.544, 23.342], [4.392, 5.069, 23.151], [0.896, 5.06, 23.154], [10.183, 3.347, 16.705], [0.894, 2.535, 23.344], [4.392, 6.32, 24.738], [6.14, -0.22, 25.103], [2.641, 8.905, 23.628], [2.788, 4.647, 12.852], [0.892, 7.784, 23.335], [2.645, 5.027, 25.108], [6.144, 3.66, 23.632], [5.853, 5.11, 19.16], [4.403, 8.698, 20.905], [7.476, 6.172, 14.549], [6.142, 8.908, 23.634], [9.646, 3.658, 23.636], [7.843, 2.982, 20.705], [7.454, 7.387, 19.191], [6.167, 3.906, 21.428], [1.014, -0.557, 20.75], [6.277, 8.893, 21.512], [2.64, 2.217, 25.165], [7.307, 2.443, 18.76], [4.393, 2.543, 23.347], [6.629, 1.3, 21.066], [2.592, 3.838, 21.414], [2.429, 2.72, 19.202], [7.308, -0.315, 19.045], [9.641, -0.223, 25.102], [4.393, 7.791, 23.349], [0.892, -0.189, 23.15], [10.419, 5.431, 14.475], [2.605, 9.099, 21.599], [7.891, 5.07, 23.154], [9.565, 3.716, 21.535], [4.419, 4.704, 20.658], [9.643, 2.219, 25.162], [6.141, 5.029, 25.106], [4.466, -0.459, 19.543], [7.893, 1.074, 24.731], [9.16, 6.724, 13.59], [7.892, 7.792, 23.347], [2.641, -0.225, 25.1], [4.391, 1.07, 24.732], [8.636, 0.954, 18.301], [4.3, 9.219, 14.173], [2.949, 4.797, 19.115], [10.077, 4.701, 17.836], [6.221, 6.374, 16.811], [10.522, 6.084, 12.083], [3.193, 8.403, 15.57], [0.906, 5.833, 17.552], [4.31, 6.849, 15.138], [4.169, 1.653, 15.005], [6.245, 1.959, 15.266], [3.076, 7.688, 17.212], [5.802, 5.768, 15.03], [1.72, 1.196, 20.174], [6.701, 10.113, 14.566], [9.908, 0.456, 14.707], [8.812, 8.977, 16.686], [9.512, 1.888, 13.035], [8.902, 8.632, 14.008], [5.743, 4.072, 15.519], [1.548, 8.711, 19.304], [0.81, 1.556, 16.061], [6.225, 8.488, 12.484], [10.454, 0.701, 17.652], [8.719, 5.713, 17.063], [8.501, 9.923, 15.305], [7.224, 5.929, 18.356], [2.914, -0.29, 16.233], [9.768, 3.388, 12.094], [8.572, 4.705, 19.208], [0.524, 2.637, 14.086], [8.084, 2.318, 14.015]]}, "run_times": ["melt and quench of 2 cells with the learned potential PET-MAD, 64 runs (173 atoms): 2,756 to 6,761 s each on 4 vCPUs (AMD EPYC, Intel Xeon).", "r²SCAN relaxation, 127 runs (173 atoms): 136 to 1,190 s each on 16 vCPUs (AMD EPYC, Intel Xeon).", "HSE06 single point, 4 runs (173 atoms): 491 to 932 s each on 16 vCPUs (AMD EPYC, Intel Xeon)."]}